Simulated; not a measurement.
{"title": "The residual resistivity of amorphous Ru35W65", "composition, at.%": {"Ru": 35.0, "W": 65.0}, "series": ["The residual resistivity of amorphous Ru–W"], "method": "The Kubo–Greenwood formula, summed by our own script on the levels and velocities of plane-wave PAW DFT in VASP 6.6.1, in r²SCAN, PBEsol and LDA, all on structures that PBEsol relaxed at 400 eV on 2×2×2 k-points. Each method has one self-consistent run on each cell, on 8 other inequivalent k-points, at 400 eV, with a Gaussian smearing of 0.1 eV and the PBE PAW datasets Ru and W. The runs have no spin, and no moments were tried. A periodic cell conducts perfectly by itself, so each one's conductivity, as a mean over directions, was summed with an added scattering rate η of 0.1 to 0.5 eV (a Lorentzian's half width), and fitted to 1/(ρ + aη) + cη. The result is the cells' mean ρ, and the extrapolation is our own. The atoms are at rest, so it leaves out phonons, as well as grain boundaries, surfaces, spin–orbit coupling and localisation beyond the cell.", "structures found by": "Three glasses of 140 atoms in a cube were quenched on the learned potential PET-MAD-XS, which has no spin, with every mass set to 40 u. Each random packing was held at 4200 K for 4 ps, cooled to 1260 K at a fixed volume, in 5 or 20 ps, and then further at zero pressure. The learned potential PET-MAD relaxed its atoms, and PBEsol then relaxed those and its volume. That is a far faster quench than any real one, and a deposited film may be less dense, differently ordered, partly crystalline or of several phases.", "our tests": "We haven't tested the size of the glass's cell, or the speed of its quench.", "lab check": "This method missed its lab check on glasses. r²SCAN (or PBEsol, for one with moments) was off by a factor of 1.5 on average, where our limit for passing is 1.35, against the measured resistivities of 14 amorphous alloys of transition metals with Si, Al or N. It was too low for 12 of them, and sevenfold too low for the richest in Si. It also put two of Ti with Si in the wrong order, among three pairs that differ only in composition. All were of two elements, only one had N, and none had Cu, Ru, Rh, Ir, B, C, O or two transition metals.", "doubts": ["Some of these results are doubtful; see the notes after them."], "results": {"r²SCAN": {"the residual resistivity, in µΩ·cm": 126, "the same from each cell alone, µΩ·cm": [124, 127, 126], "the same from η of 0.2 to 0.6 eV, µΩ·cm": 124, "states at the Fermi level, per eV and atom": 0.74}, "PBEsol": {"the residual resistivity, in µΩ·cm": 119, "the same from each cell alone, µΩ·cm": [118, 121, 118], "the same from η of 0.2 to 0.6 eV, µΩ·cm": 117, "states at the Fermi level, per eV and atom": 0.8}, "LDA": {"the residual resistivity, in µΩ·cm": 116, "the same from each cell alone, µΩ·cm": [114, 118, 115], "the same from η of 0.2 to 0.6 eV, µΩ·cm": 115, "states at the Fermi level, per eV and atom": 0.81}}, "the methods' range, as % of their mean": 8, "each element's rough share of the states at the Fermi level within the atoms' spheres, in r²SCAN, %": {"Ru": 40, "W": 60}, "the relaxed cells, in PBEsol": {"density, g/cm³": 17.0, "shortest and typical distance from an atom of the first element to the nearest of the second, Å": {"Ru–Ru": [2.43, 2.62], "Ru–W": [2.4, 2.53], "W–W": [2.44, 2.61]}}, "the first cell": {"vectors, Å": [[12.856, 0.0, 0.0], [0.0, 12.856, 0.0], [0.0, 0.0, 12.856]], "atoms, Å": [["Ru", 8.06, 10.69, 7.6], ["Ru", 0.77, 0.81, 8.84], ["Ru", 2.06, 11.26, 1.58], ["Ru", 11.37, 9.43, 10.06], ["Ru", 5.33, 6.57, 5.34], ["Ru", 12.26, 3.65, 12.07], ["Ru", 4.25, 4.15, 6.32], ["Ru", 0.2, 2.39, 4.81], ["Ru", 12.13, 0.09, 6.73], ["Ru", 4.16, 7.07, 2.71], ["Ru", 2.54, 11.21, 4.2], ["Ru", 0.46, 5.57, 10.19], ["Ru", 5.93, 0.99, 11.42], ["Ru", 6.75, 4.4, 5.16], ["Ru", 10.93, 6.97, 8.79], ["Ru", 3.01, 2.04, 4.77], ["Ru", 12.11, 11.99, 10.4], ["Ru", 9.43, 12.65, 6.64], ["Ru", 3.04, 12.41, 8.52], ["Ru", 3.51, 5.06, 1.16], ["Ru", 10.66, 0.81, 8.93], ["Ru", 4.12, 4.55, 3.79], ["Ru", 3.65, 6.78, 8.96], ["Ru", 12.84, 11.23, 3.1], ["Ru", 4.39, 7.32, 12.71], ["Ru", 8.24, 9.57, 0.33], ["Ru", 0.59, 1.3, 11.42], ["Ru", 10.26, 6.34, 3.21], ["Ru", 7.06, 12.21, 9.37], ["Ru", 8.77, 0.74, 0.05], ["Ru", 6.55, 7.85, 8.84], ["Ru", 10.59, 8.39, 1.21], ["Ru", 2.99, 10.64, 6.73], ["Ru", 12.74, 12.14, 0.19], ["Ru", 1.35, 9.02, 3.13], ["Ru", 8.33, 1.62, 8.06], ["Ru", 8.14, 6.85, 4.81], ["Ru", 10.8, 6.75, 5.84], ["Ru", 8.28, 5.97, 9.68], ["Ru", 9.48, 4.54, 5.15], ["Ru", 10.89, 11.1, 8.09], ["Ru", 2.14, 7.58, 11.15], ["Ru", 6.07, 3.54, 2.11], ["Ru", 6.19, 10.81, 2.24], ["Ru", 2.95, 9.79, 12.37], ["Ru", 0.15, 5.96, 7.27], ["Ru", 9.48, 8.95, 5.97], ["Ru", 3.9, 9.66, 2.2], ["Ru", 1.75, 8.41, 7.17], ["W", 12.82, 9.68, 1.04], ["W", 6.0, 8.68, 4.07], ["W", 8.47, 6.93, 1.16], ["W", 4.36, 3.82, 9.25], ["W", 8.55, 8.74, 3.13], ["W", 10.61, 2.25, 6.35], ["W", 0.54, 7.33, 5.1], ["W", 5.53, 2.23, 4.38], ["W", 8.34, 4.02, 7.53], ["W", 6.84, 0.01, 6.59], ["W", 2.94, 2.13, 7.68], ["W", 0.63, 9.89, 11.34], ["W", 9.47, 3.34, 10.14], ["W", 6.05, 5.54, 7.72], ["W", 8.21, 1.89, 2.43], ["W", 3.89, 2.3, 2.03], ["W", 2.76, 9.74, 9.35], ["W", 2.99, 6.45, 6.13], ["W", 8.58, 4.53, 2.15], ["W", 7.05, 7.62, 11.69], ["W", 0.64, 10.92, 8.38], ["W", 11.96, 2.89, 9.66], ["W", 8.68, 6.56, 7.27], ["W", 4.21, 12.65, 2.98], ["W", 6.47, 5.97, 3.06], ["W", 0.55, 7.93, 9.22], ["W", 4.32, 12.1, 0.19], ["W", 0.94, 5.61, 0.1], ["W", 5.16, 10.82, 5.09], ["W", 2.27, 0.76, 0.59], ["W", 4.75, 11.45, 10.5], ["W", 8.18, 2.22, 5.29], ["W", 1.92, 3.21, 0.02], ["W", 7.01, 8.68, 6.46], ["W", 10.88, 5.43, 10.72], ["W", 0.61, 10.24, 5.6], ["W", 12.33, 4.33, 2.02], ["W", 9.2, 8.79, 8.76], ["W", 3.26, 8.63, 4.65], ["W", 5.98, 2.65, 7.16], ["W", 4.33, 0.17, 6.09], ["W", 8.3, 11.9, 1.89], ["W", 0.26, 3.01, 7.31], ["W", 10.95, 1.05, 11.67], ["W", 10.7, 0.32, 1.68], ["W", 12.66, 1.81, 1.26], ["W", 1.99, 12.01, 10.95], ["W", 6.06, 5.46, 0.4], ["W", 9.39, 0.16, 4.19], ["W", 11.49, 8.74, 3.99], ["W", 1.67, 3.24, 10.06], ["W", 6.67, 0.01, 3.95], ["W", 10.94, 10.95, 5.37], ["W", 6.11, 0.85, 1.29], ["W", 8.34, 1.1, 10.48], ["W", 4.7, 3.23, 12.28], ["W", 11.84, 8.85, 7.14], ["W", 1.87, 5.99, 3.25], ["W", 4.46, 8.44, 7.17], ["W", 8.04, 10.73, 4.74], ["W", 10.09, 3.03, 0.55], ["W", 5.51, 9.84, 12.65], ["W", 10.36, 10.65, 2.66], ["W", 7.24, 11.7, 12.19], ["W", 12.11, 4.89, 4.66], ["W", 5.36, 10.72, 7.99], ["W", 1.55, 0.61, 3.16], ["W", 7.39, 2.94, 12.71], ["W", 1.72, 3.4, 2.77], ["W", 9.5, 11.44, 10.21], ["W", 6.22, 8.12, 1.53], ["W", 1.67, 0.17, 6.15], ["W", 10.76, 5.76, 0.5], ["W", 2.22, 4.96, 8.19], ["W", 5.66, 5.7, 10.54], ["W", 7.23, 9.84, 10.32], ["W", 10.86, 4.61, 7.69], ["W", 9.68, 7.92, 11.5], ["W", 4.69, 8.56, 10.45], ["W", 8.47, 5.12, 12.03], ["W", 11.9, 0.38, 4.12], ["W", 2.16, 7.77, 1.03], ["W", 12.33, 7.63, 12.06], ["W", 3.39, 1.32, 10.79], ["W", 1.78, 4.29, 5.44], ["W", 5.2, 0.91, 8.81], ["W", 6.83, 3.34, 9.9], ["W", 12.58, 7.04, 2.22], ["W", 10.54, 10.75, 12.52], ["W", 10.52, 2.77, 3.48], ["W", 3.09, 5.27, 11.32]]}, "notes_on_the_results": {"doubts": ["A glass began to crystallise in its first quench, and was cooled again faster.", "A glass has some crystalline order, by its bonds' orientations or its Bragg peaks."]}, "run_times": ["melting and quenching, on the learned potential PET-MAD-XS, 3 runs (140 atoms): 1,054 to 1,701 s each on 4 vCPUs (AMD EPYC).", "relaxations with the learned potential PET-MAD, and not DFT, 3 runs (140 atoms): 37 to 47 s each on 4 vCPUs (Intel Xeon).", "PBEsol relaxation, in VASP, 8 runs (140 atoms): 541 to 2,587 s each on 32 vCPUs (AMD EPYC, Intel Xeon).", "r²SCAN single point with optical matrix elements, in VASP, 3 runs (140 atoms): 1,108 to 1,975 s each on 32 vCPUs (AMD EPYC).", "PBEsol single point with optical matrix elements, in VASP, 3 runs (140 atoms): 682 to 940 s each on 32 vCPUs (AMD EPYC, Intel Xeon).", "LDA single point with optical matrix elements, in VASP, 3 runs (140 atoms): 878 to 6,035 s each on 32 vCPUs (AMD EPYC)."]}